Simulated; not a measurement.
{"material": "amorphous SiO₂/largely crystalline HfO₂ with an oxide layer of 75% Mg and 25% B", "family": "dipole layers between amorphous silica and largely crystalline hafnia", "design": {"dopant": "Mg", "codopant": "B", "share": 25}, "added_cations_1e14_per_cm2": {"B": 1.81, "Mg": 5.44}, "method": "Learned potentials made this structure. NEP89 quenched the two films, and PET-MAD relaxed them, and then, with every mass set to 25 u, melted the middle of the stack at 5000 K, held it at 3200 K for 4.5 ps, cooled it to 1400 K in 9 ps and then to 100 K, and relaxed it. r²SCAN at 500 eV (PAW, Γ point, dipole correction) then relaxed it for up to 12 steps, towards 0.12 eV/Å. Atoms tagged 0 stayed where the potentials put them, and those tagged 2 moved as one body. The undoped stacks' and crystalline oxides' values were calculated beforehand in the DFT code, with the same PAW files. A threshold shift is the vacuum step of a blank, which is the same stack with a layer of HfO₂, less this stack's.", "check_against_measurements": "This method missed its check: for six elements, differences between mean shifts were 0.32 V off, where 0.25 was allowed and predicting no change gives 0.44. That supports a large change's direction, and not its size. The other quantities are unchecked.", "limits": "There is no silicon channel, gate metal or fixed charge, and the layer was put at the interface by hand. The potentials have no explicit long-range electrostatics. PET-MAD's energies favour large dipoles more than r²SCAN's do, so it probably exaggerates differences between layers. The slab's free faces can set its gap. The melt's height is fixed by an assumed volume for each oxide, which the added thickness mostly repeats.", "note": "This is one small glass. Its step scatters from glass to glass by 0.6 to 1.2 V, depending on the layer, so only the mean of many is a prediction. A state's shares are as the DFT code divides it among the atoms, and another division would give other shares.", "zero_of_the_shifts": "The blank only adds HfO₂ to HfO₂, which should shift nothing, yet its vacuum step lies 0.26 ± 0.05 V from that of the stack with no layer, for an unknown cause. So the zero of these shifts is unsure by about that much, and those from the blank were mostly more negative than the measured ones. This layer's mean shift is negative from the blank and positive from the stack with no layer, so the calculation doesn't show which way it moves a threshold.", "threshold_shift_of_all_cells_V": {"mean": -0.248, "standard_error": 0.075, "cells": 127, "mean_from_the_stack_with_no_layer": 0.017}, "r2SCAN": {"vacuum_step_hafnia_less_silica_eV": -0.583, "slab_gap_eV": 3.828, "highest_filled_state_shares": {"O": 0.93, "Si": 0.03, "Hf": 0.03, "Mg": 0.01, "B": 0.0}, "lowest_empty_state_shares": {"O": 0.63, "Si": 0.22, "Hf": 0.04, "Mg": 0.1, "B": 0.0}, "threshold_shift_V": -0.786, "largest_force_left_eV_per_angstrom": 0.108, "dopants": {"B": {"effective_coordination_number": 2.92, "oxygen_bond_angstrom": 1.367, "share_of_its_oxygens_on_Si": 0.33, "share_of_its_oxygens_on_Hf": 0.67}, "Mg": {"effective_coordination_number": 3.88, "oxygen_bond_angstrom": 1.996, "share_of_its_oxygens_on_Si": 0.81, "share_of_its_oxygens_on_Hf": 0.48}}, "Si_O_Si_bridges": 37, "oxygens_on_one_Si": 21, "O_O_bonds": 0}, "structure_from_the_learned_potentials": {"cell_angstrom": [10.5, 10.5, 28.0], "elements": "O O Si O O O O Si Si O O Si O O O Si O O Si Si Si O O Si O O O Si O O Si Si O O O O O Si Si O O O Si Si O O Si O O Si O O O O O O O O O Si O Si Si O O O O Si Si O O Si Hf O O O Hf Hf O O O Hf O Hf O Hf Hf O O Hf Hf O O O O Hf O O O O Hf Hf O Hf Hf O O O O O O O O O Hf Hf Hf Hf O O O O O Hf O O Hf O O O O Hf O O O Hf Hf O O O Hf O O O Mg Mg Mg O O O O O O O Mg O Mg O B Mg B", "tags": "10001011101011000110110111110011001110110101000100010101111001010000100011221212111121222222212221121212211211221112122212211111111212221122122111111111111111111", "positions_angstrom": [[0.239, 3.24, 11.363], [0.514, 7.755, 7.964], [7.578, 5.099, 6.002], [5.448, 2.96, 7.356], [8.691, 3.568, 13.798], [6.96, 9.418, 5.785], [2.39, 9.296, 12.941], [4.499, 4.254, 15.562], [2.783, 0.455, 9.463], [1.35, 4.02, 5.418], [9.727, 8.432, 13.553], [0.034, 3.964, 6.402], [1.482, 1.359, 9.878], [3.494, 10.327, 10.757], [3.249, 5.728, 5.648], [6.077, 6.374, 8.256], [7.47, 6.648, 5.428], [9.599, 6.292, 9.446], [0.403, 1.731, 10.977], [3.808, 7.034, 6.412], [4.254, 4.028, 11.347], [3.933, 3.262, 14.444], [5.039, 7.69, 5.583], [8.708, 2.65, 15.151], [3.281, 2.876, 11.982], [7.65, 2.426, 9.575], [1.401, 3.605, 13.849], [3.426, 9.001, 11.731], [6.71, 7.757, 7.689], [0.316, 5.029, 7.594], [7.836, 0.887, 9.244], [8.356, 6.25, 10.452], [4.504, 6.445, 7.786], [2.979, 3.756, 7.489], [7.264, 2.503, 15.825], [8.241, 7.587, 11.376], [5.735, 4.097, 11.98], [4.164, 3.02, 8.313], [8.303, 7.783, 13.058], [7.127, 10.068, 15.396], [4.05, 3.232, 5.165], [1.812, 5.894, 9.514], [5.555, 2.891, 5.75], [2.741, 10.17, 14.294], [9.461, 0.794, 8.596], [3.743, 1.508, 8.722], [9.966, 0.881, 7.066], [7.682, 10.42, 10.508], [0.534, 10.145, 6.754], [2.902, 4.169, 5.898], [2.411, 9.718, 8.493], [6.75, 6.13, 9.784], [6.595, 4.036, 5.238], [2.538, 7.07, 14.698], [0.008, 2.388, 6.79], [10.277, 0.615, 11.821], [3.471, 5.425, 11.493], [4.934, 8.637, 12.125], [2.663, 7.832, 10.904], [0.559, 6.25, 8.604], [9.084, 4.483, 5.836], [2.73, 2.703, 13.52], [1.488, 8.949, 7.408], [4.595, 3.767, 9.729], [8.576, 0.774, 6.256], [6.12, 1.372, 5.575], [6.996, 5.216, 7.537], [7.029, 0.372, 6.511], [2.192, 6.309, 11.045], [2.605, 8.134, 6.522], [6.599, 0.377, 8.135], [6.583, 7.89, 6.064], [10.345, 4.607, 12.878], [8.248, 9.099, 19.118], [6.503, 5.57, 22.827], [1.584, 0.322, 21.021], [3.41, 3.658, 18.611], [2.695, 9.069, 21.303], [5.86, 4.987, 15.08], [9.361, 3.82, 20.822], [6.373, 0.589, 17.773], [0.649, 7.663, 14.861], [0.094, 5.706, 14.638], [9.891, 3.773, 18.265], [4.061, 2.072, 22.791], [1.773, 9.666, 17.468], [0.108, 0.318, 22.408], [4.114, 0.322, 20.827], [9.309, 2.071, 22.782], [2.698, 2.071, 21.312], [7.945, 5.569, 21.299], [9.308, 5.574, 22.778], [6.504, 9.065, 22.827], [0.673, 0.812, 17.768], [1.252, 2.07, 22.835], [5.359, 0.316, 22.412], [4.111, 3.819, 20.828], [0.348, 9.133, 18.994], [8.816, 10.348, 16.866], [6.83, 3.817, 21.02], [4.132, 7.323, 18.721], [5.358, 7.317, 22.405], [4.244, 10.018, 14.672], [5.359, 3.818, 22.413], [7.947, 2.069, 21.305], [10.054, 5.609, 18.806], [2.774, 1.961, 19.287], [1.581, 3.82, 21.021], [3.041, 5.579, 19.216], [5.441, 8.922, 18.633], [9.358, 7.318, 20.816], [6.831, 0.318, 21.017], [8.204, 7.354, 17.286], [6.045, 7.804, 16.011], [6.73, 2.603, 17.783], [0.106, 3.819, 22.41], [6.964, 9.136, 17.315], [2.695, 5.571, 21.305], [1.25, 5.572, 22.829], [9.362, 0.323, 20.82], [0.364, 7.819, 16.797], [4.109, 7.317, 20.821], [6.504, 2.066, 22.831], [4.519, 0.394, 18.754], [8.542, 2.12, 18.913], [3.382, 0.284, 17.218], [9.601, 0.249, 18.727], [5.579, 6.058, 18.136], [3.275, 5.28, 16.0], [2.954, 9.077, 19.166], [7.856, 4.407, 17.699], [0.106, 7.319, 22.402], [5.224, 2.387, 19.046], [1.578, 7.32, 21.01], [4.061, 9.067, 22.777], [7.945, 9.068, 21.297], [6.817, 6.038, 16.677], [2.336, 1.207, 13.868], [6.829, 7.319, 21.01], [1.253, 9.066, 22.827], [9.741, 7.528, 18.569], [9.31, 9.07, 22.773], [4.059, 5.572, 22.782], [9.834, 3.228, 16.185], [1.082, 4.276, 15.769], [6.588, 9.11, 11.259], [8.997, 10.386, 12.956], [3.142, 7.506, 16.953], [7.818, 6.485, 13.808], [8.959, 1.011, 14.705], [4.784, 3.496, 16.962], [8.419, 4.964, 11.444], [1.581, 9.611, 15.334], [0.903, 6.047, 11.982], [6.917, 3.882, 10.402], [7.382, 9.128, 13.07], [5.769, 8.999, 14.34], [1.401, 3.814, 17.706], [3.04, 6.683, 15.882], [7.015, 4.761, 13.369], [8.279, 0.178, 15.648]]}, "structure_after_r2SCAN": {"cell_angstrom": [10.5, 10.5, 28.0], "elements": "O O Si O O O O Si Si O O Si O O O Si O O Si Si Si O O Si O O O Si O O Si Si O O O O O Si Si O O O Si Si O O Si O O Si O O O O O O O O O Si O Si Si O O O O Si Si O O Si Hf O O O Hf Hf O O O Hf O Hf O Hf Hf O O Hf Hf O O O O Hf O O O O Hf Hf O Hf Hf O O O O O O O O O Hf Hf Hf Hf O O O O O Hf O O Hf O O O O Hf O O O Hf Hf O O O Hf O O O Mg Mg Mg O O O O O O O Mg O Mg O B Mg B", "tags": "10001011101011000110110111110011001110110101000100010101111001010000100011221212111121222222212221121212211211221112122212211111111212221122122111111111111111111", "positions_angstrom": [[0.299, 3.356, 11.276], [0.514, 7.755, 7.964], [7.578, 5.099, 6.002], [5.448, 2.96, 7.356], [8.707, 3.684, 13.665], [6.96, 9.418, 5.785], [2.317, 9.399, 12.809], [4.48, 4.379, 15.394], [2.788, 0.458, 9.457], [1.35, 4.02, 5.418], [9.719, 8.542, 13.436], [0.034, 3.964, 6.402], [1.492, 1.349, 9.887], [3.576, 10.348, 10.708], [3.249, 5.728, 5.648], [6.077, 6.374, 8.256], [7.47, 6.648, 5.428], [9.594, 6.307, 9.416], [0.42, 1.829, 10.952], [3.808, 7.034, 6.412], [4.268, 4.079, 11.296], [3.917, 3.314, 14.342], [5.039, 7.69, 5.583], [8.703, 2.775, 15.017], [3.283, 2.924, 11.883], [7.666, 2.448, 9.517], [1.416, 3.763, 13.739], [3.431, 9.043, 11.69], [6.71, 7.757, 7.689], [0.316, 5.029, 7.594], [7.846, 0.902, 9.233], [8.346, 6.292, 10.408], [4.504, 6.445, 7.786], [2.979, 3.756, 7.489], [7.239, 2.661, 15.647], [8.228, 7.637, 11.306], [5.75, 4.126, 11.922], [4.164, 3.02, 8.313], [8.306, 7.856, 12.986], [7.048, 10.28, 15.214], [4.05, 3.232, 5.165], [1.844, 5.911, 9.47], [5.555, 2.891, 5.75], [2.671, 10.326, 14.131], [9.461, 0.794, 8.596], [3.743, 1.508, 8.722], [9.966, 0.881, 7.066], [7.672, 10.464, 10.514], [0.534, 10.145, 6.754], [2.902, 4.169, 5.898], [2.411, 9.718, 8.493], [6.737, 6.157, 9.772], [6.595, 4.036, 5.238], [2.54, 7.213, 14.49], [0.008, 2.388, 6.79], [10.187, 0.762, 11.76], [3.482, 5.472, 11.47], [4.923, 8.663, 12.133], [2.727, 7.87, 10.825], [0.559, 6.25, 8.604], [9.084, 4.483, 5.836], [2.699, 2.809, 13.41], [1.488, 8.949, 7.408], [4.6, 3.816, 9.684], [8.576, 0.774, 6.256], [6.12, 1.372, 5.575], [6.996, 5.216, 7.537], [7.029, 0.372, 6.511], [2.217, 6.364, 10.994], [2.605, 8.134, 6.522], [6.599, 0.377, 8.135], [6.583, 7.89, 6.064], [10.35, 4.734, 12.809], [8.191, 9.281, 18.927], [6.46, 5.761, 22.629], [1.541, 0.513, 20.823], [3.386, 3.846, 18.447], [2.652, 9.26, 21.105], [5.825, 5.123, 14.898], [9.318, 4.012, 20.624], [6.323, 0.768, 17.59], [0.657, 7.804, 14.726], [0.099, 5.836, 14.545], [9.828, 3.962, 18.13], [4.018, 2.263, 22.593], [1.715, 9.875, 17.309], [0.066, 0.51, 22.21], [4.071, 0.514, 20.629], [9.266, 2.263, 22.584], [2.655, 2.263, 21.114], [7.902, 5.76, 21.101], [9.265, 5.766, 22.58], [6.462, 9.256, 22.629], [0.603, 1.014, 17.586], [1.209, 2.261, 22.637], [5.317, 0.507, 22.214], [4.068, 4.01, 20.63], [0.288, 9.334, 18.819], [8.761, 10.486, 16.687], [6.787, 4.009, 20.822], [4.096, 7.496, 18.523], [5.315, 7.508, 22.207], [4.197, 10.256, 14.432], [5.316, 4.009, 22.215], [7.904, 2.26, 21.107], [9.964, 5.799, 18.642], [2.742, 2.143, 19.087], [1.538, 4.011, 20.824], [3.006, 5.776, 19.022], [5.392, 9.103, 18.439], [9.316, 7.51, 20.618], [6.788, 0.509, 20.82], [8.157, 7.533, 17.1], [6.008, 7.966, 15.812], [6.681, 2.771, 17.611], [0.063, 4.011, 22.212], [6.9, 9.304, 17.133], [2.652, 5.763, 21.107], [1.208, 5.764, 22.631], [9.32, 0.515, 20.622], [0.351, 7.959, 16.648], [4.066, 7.508, 20.623], [6.461, 2.257, 22.633], [4.469, 0.578, 18.56], [8.485, 2.307, 18.748], [3.329, 0.472, 17.021], [9.536, 0.434, 18.539], [5.552, 6.239, 17.927], [3.265, 5.416, 15.796], [2.906, 9.258, 18.962], [7.82, 4.58, 17.497], [0.063, 7.51, 22.204], [5.193, 2.563, 18.888], [1.535, 7.511, 20.812], [4.018, 9.259, 22.58], [7.902, 9.26, 21.099], [6.804, 6.204, 16.478], [2.191, 1.335, 13.702], [6.786, 7.51, 20.812], [1.21, 9.258, 22.629], [9.69, 7.719, 18.384], [9.267, 9.262, 22.575], [4.016, 5.764, 22.585], [9.817, 3.355, 16.049], [1.064, 4.408, 15.662], [6.555, 9.129, 11.194], [8.899, 10.481, 12.835], [3.148, 7.644, 16.739], [7.88, 6.536, 13.738], [8.936, 1.15, 14.553], [4.771, 3.661, 16.808], [8.409, 5.008, 11.39], [1.551, 9.753, 15.193], [0.894, 6.177, 11.891], [6.96, 3.89, 10.386], [7.354, 9.168, 12.992], [5.694, 9.156, 14.191], [1.359, 4.01, 17.582], [3.048, 6.821, 15.673], [7.027, 4.833, 13.277], [8.219, 0.338, 15.48]]}, "run_times": ["melt and quench of 2 cells with the learned potential PET-MAD, 64 runs (161 atoms): 2,740 to 5,607 s each on 4 vCPUs (AMD EPYC, Intel Xeon).", "r²SCAN relaxation, 128 runs (161 atoms): 110 to 922 s each on 16 vCPUs (AMD EPYC, Intel Xeon).", "HSE06 single point, 4 runs (161 atoms): 529 to 701 s each on 16 vCPUs (AMD EPYC, Intel Xeon)."]}